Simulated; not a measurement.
{"material": "amorphous Al₈₀Ca₂₀ oxynitride with 41% N", "family": "silicate glasses and oxynitrides", "design": {"base": "Al", "second": "Ca", "second_percent": 20, "third": null, "third_percent": 0, "fourth": null, "fourth_percent": 0, "nitrogen": 41}, "nominal_atomic_percent": {"Al": 37.01, "Ca": 9.25, "N": 22.03, "O": 31.71}, "method": "One cell of this glass, which learned potentials quenched from the melt and DFT then relaxed. One cell's values scatter about the glass's. Springs kept the hot anions from pairing. So fast a quench leaves more disorder than a real glass has, and the composition may really crystallise or unmix. VASP then calculated the cells in r²SCAN+rVV10 at one k-point, without spin. A learned potential proposes how the ions follow a strain or a field, and directions in which it slides are pinned. That can leave one cell's modulus a fifth too high. The moduli are Voigt's averages, an upper bound. Neighbours are counted within 1.32 times the cation's usual distance to its three nearest anions, and their means are over the cations. The mean bond length averages each kind of bond's median. The formation energy is from the elements' crystals and molecules, with no correction. The electrons' responses are plain r²SCAN's. The spectrum is of independent electrons on a finer mesh, with the empty bands raised by HSE06's shift. Tauc's line is fitted where α is 30,000 to 200,000 per cm, and no gap is given where it ends well below the cells' lowest transitions. The index is at 633 nm, from ε∞ in a finite field, with that spectrum's dispersion.", "check_against_measurements": {"summary": "Against measurements on dense films and bulk glasses of oxides and oxynitrides, this method's mean error, and its root-mean-square error in a change, were: density 1% low and 5% (45 cases); Young's modulus 18% low and 21% (29 cases); index 1% high and 3% (34 cases); dielectric constant κ 3% low and 37% (76 cases); Tauc gap 13% low and 23% (31 cases, and 1 with no value). Over amorphous materials of all sorts, they were 1% high and 2% for 50 bond lengths, and 1% high and 13% for 53 coordination numbers. No formation energy or thermal conductivity was compared.", "properties": {"density": {"bar": "met", "least_change_taken_as_resolved": "12%"}, "Young's modulus": {"bar": "missed, with an error in a change of 21% (23% among films), against a bar of 11% and 64% for predicting no change", "least_change_taken_as_resolved": "26%"}, "refractive index": {"bar": "missed, with an error in a change of 4.1% among films, against a bar of 3.5% and 19% for predicting no change", "least_change_taken_as_resolved": "7%"}, "dielectric constant κ": {"bar": "missed, with an error in a change of 37% (45% among films), against a bar of 15% and 90% for predicting no change", "least_change_taken_as_resolved": "45%"}, "Tauc gap": {"bar": "missed, with an error in a change of 23%, against a bar of 9% and 39% for predicting no change", "least_change_taken_as_resolved": "26%"}, "mean bond length": {"bar": "missed, with an error in a change of 2.7% among films, against a bar of 2% and 22% for predicting no change", "least_change_taken_as_resolved": "4%"}, "mean coordination number": {"bar": "missed, with an error in a change of 13% (15% among films), against a bar of 10% and 69% for predicting no change", "least_change_taken_as_resolved": "17%"}}}, "atoms_in_the_cell": {"Al": 36, "Ca": 10, "N": 22, "O": 31}, "density_g_per_cm3": 2.981, "youngs_modulus_gpa": 141.082, "mean_coordination": 4.565, "mean_bond_length_angstrom": 2.008, "formation_energy_ev_per_atom": -2.395, "bulk_modulus_gpa": 104.535, "shear_modulus_gpa": 55.323, "failures": [], "structure_from_the_learned_potential": {"cubic_cell_side_angstrom": 10.682, "positions_angstrom": {"Al": [[1.187, 6.244, 0.966], [5.947, 2.882, 4.698], [9.593, 8.771, 0.748], [9.886, 0.08, 3.251], [9.759, 2.298, 8.563], [1.078, 2.2, 5.16], [0.294, 7.995, 3.388], [3.139, 3.076, 7.152], [1.908, 1.362, 8.589], [3.459, 3.102, 4.021], [9.95, 7.774, 6.469], [4.922, 1.023, 2.027], [10.655, 9.773, 8.542], [9.803, 0.037, 5.984], [2.373, 0.003, 3.373], [8.288, 10.593, 9.053], [0.721, 6.753, 8.518], [8.523, 7.365, 9.098], [3.088, 9.173, 8.476], [6.778, 5.822, 3.395], [9.998, 1.239, 0.217], [3.725, 5.074, 1.515], [7.049, 9.116, 2.382], [1.259, 5.127, 3.655], [5.016, 5.088, 5.894], [5.074, 10.047, 4.584], [4.388, 2.787, 10.06], [6.818, 1.966, 9.926], [0.622, 4.472, 6.741], [5.953, 8.33, 9.98], [6.471, 5.191, 8.966], [1.556, 4.035, 9.593], [7.208, 0.643, 4.197], [6.577, 6.443, 0.976], [7.934, 8.456, 4.903], [9.498, 6.062, 1.496]], "Ca": [[3.678, 8.871, 1.112], [1.673, 2.735, 1.674], [5.772, 7.77, 7.002], [3.79, 6.841, 3.545], [2.39, 8.086, 5.909], [3.583, 5.94, 9.105], [8.381, 5.14, 6.495], [6.578, 3.455, 1.79], [5.124, 0.671, 7.396], [9.512, 3.37, 3.334]], "N": [[9.794, 10.154, 10.248], [0.692, 2.248, 9.744], [5.8, 6.509, 9.991], [4.269, 3.391, 5.703], [5.998, 10.486, 2.987], [0.583, 3.995, 4.963], [2.283, 1.71, 3.908], [7.922, 5.371, 1.988], [0.83, 5.696, 9.964], [2.896, 4.536, 3.078], [5.347, 5.688, 2.163], [5.501, 1.803, 0.524], [3.182, 4.009, 0.068], [3.643, 1.975, 8.59], [8.605, 2.058, 10.043], [8.585, 10.224, 4.634], [10.077, 8.022, 8.433], [6.574, 4.729, 4.874], [2.119, 4.434, 7.832], [0.25, 4.934, 2.069], [0.026, 7.595, 1.613], [9.559, 0.505, 7.753]], "O": [[0.246, 9.326, 6.337], [2.289, 7.623, 8.229], [1.72, 10.27, 8.772], [1.55, 6.917, 4.035], [7.515, 2.329, 3.786], [9.694, 7.733, 4.576], [6.144, 8.389, 1.063], [5.518, 5.427, 7.531], [6.7, 0.613, 8.823], [8.09, 5.729, 8.609], [9.865, 3.615, 7.422], [1.703, 1.87, 6.813], [4.226, 6.645, 5.635], [5.822, 1.043, 5.298], [10.36, 1.228, 4.766], [4.946, 2.499, 3.17], [6.242, 9.087, 5.408], [7.353, 8.799, 8.992], [3.284, 0.266, 1.83], [6.049, 3.55, 9.454], [4.345, 9.008, 9.692], [7.124, 7.651, 3.472], [2.895, 6.718, 1.206], [8.134, 7.524, 6.438], [8.557, 7.317, 0.233], [0.173, 6.225, 6.804], [0.774, 9.779, 3.294], [8.738, 9.626, 2.079], [3.47, 9.425, 4.098], [10.216, 1.403, 1.997], [3.96, 9.459, 7.003]]}}, "structure_relaxed_by_dft": {"cubic_cell_side_angstrom": 10.663, "positions_angstrom": {"Al": [[1.194, 6.238, 0.969], [5.939, 2.874, 4.693], [9.573, 8.76, 0.746], [9.864, 0.084, 3.246], [9.739, 2.296, 8.553], [1.065, 2.196, 5.152], [0.284, 7.976, 3.384], [3.133, 3.071, 7.145], [1.893, 1.361, 8.572], [3.454, 3.093, 4.019], [9.926, 7.759, 6.467], [4.904, 1.018, 2.035], [10.63, 9.753, 8.504], [9.777, 0.045, 5.974], [2.354, 10.66, 3.367], [8.276, 10.583, 9.044], [0.718, 6.742, 8.505], [8.494, 7.342, 9.084], [3.075, 9.165, 8.443], [6.779, 5.806, 3.386], [9.99, 1.23, 0.215], [3.736, 5.066, 1.512], [7.035, 9.107, 2.379], [1.273, 5.124, 3.655], [5.001, 5.074, 5.885], [5.059, 10.02, 4.594], [4.374, 2.768, 10.051], [6.806, 1.963, 9.913], [0.629, 4.47, 6.73], [5.942, 8.329, 9.96], [6.458, 5.176, 8.945], [1.545, 4.028, 9.58], [7.195, 0.64, 4.196], [6.614, 6.445, 0.967], [7.913, 8.427, 4.897], [9.494, 6.043, 1.476]], "Ca": [[3.674, 8.864, 1.095], [1.674, 2.738, 1.674], [5.746, 7.752, 6.998], [3.807, 6.846, 3.528], [2.379, 8.068, 5.888], [3.577, 5.938, 9.121], [8.38, 5.134, 6.47], [6.568, 3.446, 1.791], [5.106, 0.67, 7.384], [9.495, 3.396, 3.303]], "N": [[9.784, 10.131, 10.219], [0.688, 2.247, 9.732], [5.805, 6.506, 9.97], [4.267, 3.37, 5.697], [5.978, 10.466, 2.993], [0.587, 3.99, 4.953], [2.277, 1.708, 3.902], [7.937, 5.332, 1.995], [0.819, 5.687, 9.954], [2.916, 4.54, 3.082], [5.362, 5.681, 2.139], [5.49, 1.778, 0.523], [3.177, 4.002, 0.072], [3.629, 1.968, 8.579], [8.591, 2.043, 10.031], [8.567, 10.194, 4.627], [10.05, 8.002, 8.423], [6.557, 4.715, 4.864], [2.121, 4.433, 7.825], [0.274, 4.928, 2.067], [0.025, 7.581, 1.606], [9.535, 0.516, 7.736]], "O": [[0.232, 9.315, 6.348], [2.285, 7.609, 8.211], [1.71, 10.253, 8.751], [1.557, 6.912, 4.018], [7.507, 2.321, 3.778], [9.675, 7.704, 4.581], [6.13, 8.399, 1.056], [5.487, 5.414, 7.523], [6.691, 0.625, 8.792], [8.08, 5.702, 8.588], [9.851, 3.613, 7.411], [1.694, 1.869, 6.799], [4.206, 6.627, 5.621], [5.811, 1.039, 5.295], [10.33, 1.232, 4.752], [4.936, 2.491, 3.164], [6.231, 9.056, 5.403], [7.345, 8.793, 8.979], [3.263, 0.264, 1.825], [6.036, 3.543, 9.45], [4.335, 8.993, 9.653], [7.113, 7.634, 3.456], [2.905, 6.71, 1.183], [8.109, 7.497, 6.436], [8.523, 7.288, 0.246], [0.178, 6.215, 6.79], [0.764, 9.757, 3.296], [8.719, 9.623, 2.072], [3.459, 9.407, 4.093], [10.209, 1.4, 1.992], [3.942, 9.45, 6.964]]}}, "run_times": ["melt and quench on the learned potential PET-MAD-S 1.6, 5 runs (95 to 102 atoms): 3,062 to 7,076 s each on 4 vCPUs (AMD EPYC, Intel Xeon).", "r²SCAN+rVV10 relaxation in VASP, 6 runs (95 to 102 atoms): 179 to 1,057 s each on 16 vCPUs (AMD EPYC, Intel Xeon).", "r²SCAN response to a field in VASP, 4 runs (95 to 102 atoms): 567 to 929 s each on 16 vCPUs (AMD EPYC, Intel Xeon).", "r²SCAN+rVV10 force constants in VASP, 4 runs (95 to 102 atoms): 423 to 552 s each on 16 vCPUs (AMD EPYC, Intel Xeon).", "r²SCAN+rVV10 elastic constants in VASP, 6 runs (95 to 102 atoms): 570 to 1,006 s each on 16 vCPUs (AMD EPYC, Intel Xeon).", "HSE06 levels in VASP, 4 runs (95 to 102 atoms): 80 to 241 s each on 16 vCPUs (AMD EPYC, Intel Xeon).", "r²SCAN optical spectrum in VASP, 4 runs (95 to 102 atoms): 346 to 671 s each on 16 vCPUs (AMD EPYC, Intel Xeon).", "melt and quench on the learned potential PET-MAD-S 1.6 (with VASP's single points, to correct its pressure) (102 atoms): 5,071 s on 4 vCPUs (AMD EPYC)."]}